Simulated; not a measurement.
{"title": "CH₃* + H* → CH₄(g), at the two atoms of one dimer (Si–CH₃ and Si–H) on otherwise Cl-covered Si(001)-2×1", "sort": "recombinative desorption", "process": "epitaxy on Si from the vapour, or its doping, pretreatment or contamination", "equation": "CH₃* + H* → CH₄(g)", "surface": "Cl-covered Si(001)-2×1: rows of dimers, eight to a cell. Each dangling bond bears Cl, except at the reacting site. The site is the two atoms of one dimer (Si and Si), of which the first bears CH₃ and the second H. In the equation, * marks a group on the surface.", "series": [{"series": "recombinative desorption, as the reaction changes (crystal: Si; face: (001)-2×1; cover of the other sites: Cl; site: the two atoms of one dimer)", "what_changes": "the reaction", "here": "CH₃* + H* → CH₄(g), at the two atoms of one dimer (Si–CH₃ and Si–H)"}, {"series": "recombinative desorption, as the cover of the other sites changes (reaction: CH₃* + H* → CH₄(g); crystal: Si; face: (001)-2×1; at the two atoms of one dimer (Si–CH₃ and Si–H))", "what_changes": "the cover of the other sites", "here": "Cl"}, {"series": "recombinative desorption, as the crystal changes (reaction: CH₃* + H* → CH₄(g); face: (001)-2×1; cover of the other sites: Cl; site: the two atoms of one dimer)", "what_changes": "the crystal", "here": "Si, at the two atoms of one dimer (Si–CH₃ and Si–H)"}, {"series": "recombinative desorption, as the face changes (reaction: CH₃* + H* → CH₄(g); crystal: Si; cover of the other sites: Cl)", "what_changes": "the face", "here": "(001)-2×1, at the two atoms of one dimer (Si–CH₃ and Si–H)"}, {"series": "recombinative desorption, as the site's atoms change (reaction: CH₃* + H* → CH₄(g); crystal: Si; face: (001)-2×1; cover of the other sites: Cl; site: the two atoms of one dimer)", "what_changes": "the site's atoms", "here": "at the two atoms of one dimer (Si–CH₃ and Si–H)"}], "method": {"slab": "The slab has 7 atomic layers, and was built at the bulk's r²SCAN+rVV10 lattice constants. Its lowest two layers are held, as is the underside's ending of H. The top's reconstruction and cover were chosen, and weren't tested against others. For this record DFT relaxed all but the 64 held atoms of the slab's 163 (Si₁₁₂CH₃₆Cl₁₄), in a periodic cell of 15.37 by 15.37 Å at 90° (2.36 nm²) that is 25 Å high. Any DFT that went into making the slab beforehand, as for its lattice constants, was done in our DFT code, another plane-wave PAW code.", "dft": "Plane-wave PAW DFT in VASP 6.6.1, with a cutoff of 500 eV, the single k-point (0.25, 0.25), Gaussian smearing of 0.02 eV and a dipole correction. Each gas is one molecule in a box, at the same cutoff. The PAW datasets are VASP's C_GW_new, Cl_h, H_GW and Si, whose projectors are applied in real space on slabs. Structures were converged on r²SCAN+rVV10's own forces, to 0.03 eV/Å unless a doubt says otherwise, by our optimiser, in which a learned potential only chooses the next point. Each energy is then a single point from a fresh start, with its total moment held at a whole number. Where a closed shell on a slab had orbitals that polarise easily, or a narrow gap, a start with opposed moments was tried too, and a triplet if that won, if the gap was narrow or, in r²SCAN+rVV10, if one atom had filled and empty levels close together. A molecule with a small gap was tried at other total moments. Other methods began from r²SCAN+rVV10's moments, and on a slab kept an open shell's total. The lowest state is given, and that search can miss a lower one. The values in HSE06-D3(BJ), rev-vdW-DF2 and RPBE are such single points on r²SCAN+rVV10's structures, and not those methods' own minima or saddles. RPBE has no dispersion term, so can put a state that dispersion binds, as it does a large adsorbed molecule, far too high. Short launches in RPBE start each run, seed its spins, and print the charges of r²SCAN+rVV10's orbitals, which they then hold still. Their energies and forces, of which VASP can warn, aren't used.", "search": "Paths were searched with the potential PET-MAD (PET-MAD-S 1.6, learned from r²SCAN without spin), with D3(BJ) added. From 2 choices of reacting atoms it relaxed 95 poses with the bonds half made, tried to climb from 3 of them to saddles, and drove the bonds from 10 other starts, and found 13 paths, repeats included. One of the lowest paths was then tried in DFT. Each saddle has a negative curvature in DFT, and was followed down on both sides. A lower path, or another reaction altogether, may exist.", "clusters": "A value “on a cluster” is the slab's in HSE06-D3(BJ), plus the named method's less HSE06-D3(BJ)'s on CH16Si9, which is cut from each structure around the reacting atoms, with H on its 12 cut bonds. A gas is its own cluster. Those runs are PySCF's, all-electron and scalar-relativistic (X2C), with density fitting and no counterpoise correction. The functionals are in x2c-TZVPPall with added diffuse functions, and the VV10 and rVV10 terms are evaluated on densities that were converged without them. CCSD(T) is on restricted Hartree–Fock orbitals in x2c-TZVPPall, with a frozen core, and without the empty natural orbitals that MP2 and HSE06 hardly fill. MP2 adds those orbitals and the step to x2c-QZVPPall with diffuse functions, without extrapolating. Whatever the cluster leaves out, such as most of a molecule's binding by dispersion, stays the hybrid's. As a test of the cut, the change from r²SCAN+rVV10 to HSE06-D3(BJ) in the barrier differs by 0.03 eV between cluster and slab, or 1% of that value. In six other cases, ωB97M-V's values on a cluster lay a mean 0.07 eV (6%) from its values on the whole slab in our DFT code, mostly binding more, and 0.19 eV (25%) for one adsorption.", "zero_point_terms": "They are harmonic, from the vibrations of 11 atoms at and around the reacting bonds, with all the others held. Each is for r²SCAN+rVV10's own states, and needn't suit a method whose value is between others. DFT's are from central differences of 0.03 Å, which soften the turning of an X–H, so that a free H₂'s or HF's reads up to about 200i cm⁻¹. "}, "known_errors": ["This sort of step missed our check against measurements. Against 6 measured barriers to the desorption of H₂ from Si, Ge and diamond, and of HCl and HBr from Ge, with zero-point terms added and the lowest of our mechanisms for each, r²SCAN+rVV10 was off by 0.33 eV on average (15% of their mean size), and too high in 4. On the same structures the error was 0.34 eV (15%) in HSE06-D3(BJ), 0.43 eV (19%) in rev-vdW-DF2, 0.49 eV (21%) in RPBE. Of 8 differences over 0.3 eV between those cases, r²SCAN+rVV10 had the right sign in 8, and was off by 0.63 eV (39%) on average. Most of the references rest on desorption peaks with an assumed prefactor, and are uncertain by about 15%. The largest misses, on diamond, are each for one mechanism. These checks, and any counts of repeated searches, are from calculations in our DFT code, another code. On our DFT code's structures for 81 cases, VASP's barriers and energies differed from that code's by a mean 0.016 eV in r²SCAN+rVV10 (1.4% of their mean size), by 0.009 eV or less in HSE06-D3(BJ) and RPBE (under 1%), and by 0.031 eV in rev-vdW-DF2 (3%). In the 38 quickest of 64 cases that were repeated whole, r²SCAN+rVV10's values differed by a median 0.013 eV (1%). But three of those searches ended with another path or site, and had values up to fourfold, or 1.5 eV, apart.", "In 94 random steps of this kind, a second search with two to four times the tries found a path more than 0.1 eV lower, or one with no barrier, in 6, where barriers averaged 1.0 eV. Six slower ones hadn't ended, and neither search can find a mechanism that wasn't among its routes.", "In our DFT code, a finer k-mesh moved barriers and reaction energies by under 0.01 eV on average (under 1%), and by 0.17 eV at most.", "Energies are electronic ones, extrapolated to no smearing, with no zero-point, thermal or entropy terms and no spin–orbit coupling. They hold for this slab and coverage, and the slab's size wasn't varied for this case."], "reacting_bonds": {"site_and_mechanism": "the two groups join and leave", "bonds_to_form": ["C160–H159"], "bonds_to_break": ["Si11–C160", "Si12–H159"]}, "outcome": "One saddle was found on the path.", "values": [{"quantity": "barrier", "definition": "The energy of the saddle less that of the surface before the step.", "eV": {"r²SCAN+rVV10": 2.84, "CCSD(T) on a cluster": 3.09, "HSE06-D3(BJ)": 2.81, "rev-vdW-DF2": 2.67, "RPBE": 2.7, "ωB97M-V on a cluster": 3.09}, "agreement": "The slab's 3 methods with dispersion span 0.17 eV, or 6% of r²SCAN+rVV10's value.", "zero_point_term_to_add_eV": {"r²SCAN+rVV10": -0.11}}, {"quantity": "reverse barrier", "definition": "The energy of the saddle less that of the path's end.", "eV": {"r²SCAN+rVV10": 0.89, "CCSD(T) on a cluster": 1.14, "HSE06-D3(BJ)": 0.94, "rev-vdW-DF2": 0.95, "RPBE": 1.1, "ωB97M-V on a cluster": 1.11}, "agreement": "The slab's 3 methods with dispersion span 0.06 eV, or 7% of r²SCAN+rVV10's value.", "zero_point_term_to_add_eV": {"r²SCAN+rVV10": -0.12}}, {"quantity": "reaction energy", "definition": "The energy of the products apart less that of the surface before the step. It's negative where the step releases energy. The surface after is the lowest of 3 relaxed forms.", "eV": {"r²SCAN+rVV10": 2.15, "CCSD(T) on a cluster": 2.14, "HSE06-D3(BJ)": 2.12, "rev-vdW-DF2": 1.93, "RPBE": 1.49, "ωB97M-V on a cluster": 2.22}, "agreement": "The slab's 3 methods with dispersion agree on the sign, and span 0.22 eV, or 10% of r²SCAN+rVV10's value. RPBE, without dispersion, has the same sign as r²SCAN+rVV10.", "zero_point_term_to_add_eV": {"r²SCAN+rVV10": 0.0}}, {"quantity": "reaction energy before anything leaves", "definition": "The energy of the path's end less that of the surface before the step.", "eV": {"r²SCAN+rVV10": 1.95, "CCSD(T) on a cluster": 1.94, "HSE06-D3(BJ)": 1.88, "rev-vdW-DF2": 1.71, "RPBE": 1.6, "ωB97M-V on a cluster": 1.98}, "agreement": "The slab's 3 methods with dispersion agree on the sign, and span 0.24 eV, or 12% of r²SCAN+rVV10's value. RPBE, without dispersion, has the same sign as r²SCAN+rVV10.", "zero_point_term_to_add_eV": {"r²SCAN+rVV10": 0.02}}, {"quantity": "desorption energy of what leaves", "definition": "The energy of the products apart less that of the path's end. It includes the surface's relaxation afterwards, and no barrier to it was searched for.", "eV": {"r²SCAN+rVV10": 0.2, "CCSD(T) on a cluster": 0.2, "HSE06-D3(BJ)": 0.25, "rev-vdW-DF2": 0.22, "RPBE": -0.1, "ωB97M-V on a cluster": 0.24}, "agreement": "The slab's 3 methods with dispersion agree on the sign, and span 0.05 eV, or 25% of r²SCAN+rVV10's value. RPBE, without dispersion, has the opposite sign to r²SCAN+rVV10.", "zero_point_term_to_add_eV": {"r²SCAN+rVV10": -0.02}}], "rate_constants": {"about": "log₁₀ of rates in s⁻¹ over one saddle at one site, by harmonic transition-state theory. Each takes its method's energies, and r²SCAN+rVV10's quantum vibrations of the atoms that the zero-point terms cover, with those under 50 cm⁻¹ raised to that. The spread is that of the methods with dispersion. It isn't the whole error, since tunnelling, other paths, anharmonic motion and the other atoms' entropy are left out. None is given where a barrier is too low for the theory, or from a molecule that the method binds by under 3kT. They haven't been checked against measurements, and aren't rates of growth or etching.", "tables": [{"of": "From the surface before the step over the saddle.", "rates": [{"celsius": 400, "log10_per_second": {"r²SCAN+rVV10": -6.8, "CCSD(T) on a cluster": -8.7, "HSE06-D3(BJ)": -6.6, "rev-vdW-DF2": -5.5, "RPBE": -5.8, "ωB97M-V on a cluster": -8.7}, "spread_in_decades": 3.2}, {"celsius": 600, "log10_per_second": {"r²SCAN+rVV10": -2.1, "CCSD(T) on a cluster": -3.5, "HSE06-D3(BJ)": -1.9, "rev-vdW-DF2": -1.0, "RPBE": -1.2, "ωB97M-V on a cluster": -3.5}, "spread_in_decades": 2.5}, {"celsius": 800, "log10_per_second": {"r²SCAN+rVV10": 1.0, "CCSD(T) on a cluster": -0.2, "HSE06-D3(BJ)": 1.1, "rev-vdW-DF2": 1.8, "RPBE": 1.6, "ωB97M-V on a cluster": -0.2}, "spread_in_decades": 2.0}, {"celsius": 1000, "log10_per_second": {"r²SCAN+rVV10": 3.0, "CCSD(T) on a cluster": 2.0, "HSE06-D3(BJ)": 3.1, "rev-vdW-DF2": 3.7, "RPBE": 3.6, "ωB97M-V on a cluster": 2.0}, "spread_in_decades": 1.7}]}, {"of": "Backwards from the path's end over the saddle. The molecule can desorb instead, so this doesn't rank gases by how readily they react.", "rates": [{"celsius": 400, "log10_per_second": {"r²SCAN+rVV10": 5.6, "CCSD(T) on a cluster": null, "HSE06-D3(BJ)": 5.2, "rev-vdW-DF2": 5.1, "RPBE": null, "ωB97M-V on a cluster": 3.9}}]}]}, "notes": ["The search met a form of the surface 0.05 eV below the one that it began from, and energies count from the lower. A state that doesn't share that form may be too high by about as much.", "HSE06-D3(BJ)'s exact exchange is on VASP's coarser grid (PRECFOCK = Fast). "], "states": {"about": "All of these are r²SCAN+rVV10's, unless a key names another method. An atom's number is its place in the cell, and a bonded neighbour is any atom within about 1.3 times the sum of the covalent radii, which at a saddle can be a mere contact. Energies count from the surface before the step, with any arriving gas far away. An imaginary wavenumber is from DFT's curvature along a direction that the optimiser's model gave, so its size is roughly a lower limit. Stiff vibrations are the harmonic ones above 1300 cm⁻¹, of the atoms around the reacting bonds alone. A slab's gap and edges are those of the whole thin slab at its k-points, surface states and underside included, so they aren't the material's own. Those points omit Γ, so they can overstate even the slab's gap, and serve only to compare states. Where a molecule has no bound empty level, its LUMO is a state of its box. The dipole is the whole cell's, and is positive where its positive end is on top. Bader's charges are left out where their basins were doubtful, and on a slab with covalent bonds between like atoms, where their signs can mislead. Hirshfeld's are on another scale, and are usually several times smaller. ", "in_order": [{"state": "the surface before the step", "is": "a minimum", "energy_eV": 0.0, "lengths_Å": {"C160–H159": 3.67, "Si11–C160": 1.88, "Si12–H159": 1.49}, "stiff_vibrations_per_cm": [1429, 1434, 2173, 3022, 3115, 3116], "bonded_neighbours_Å": {"Si11": "C160 1.88, Si23 2.36, Si27 2.36, Si12 2.41", "Si12": "H159 1.49, Si28 2.36, Si24 2.36, Si11 2.41", "H159": "Si12 1.49", "C160": "H162 1.09, H161 1.09, H163 1.09, Si11 1.88"}, "hirshfeld_charges_e": {"Si11": 0.13, "Si12": 0.07, "H159": -0.06, "C160": -0.2}, "gap_eV": {"r²SCAN+rVV10": 1.84, "HSE06-D3(BJ)": 2.29}, "band_edges_from_the_vacuum_eV": {"r²SCAN+rVV10": {"highest_filled": -6.22, "lowest_empty": -4.37}, "HSE06-D3(BJ)": {"highest_filled": -6.54, "lowest_empty": -4.25}}, "dipole_e_Å": -0.96}, {"state": "the path's start", "is": "a minimum", "energy_eV": 0.0, "lengths_Å": {"C160–H159": 3.67, "Si11–C160": 1.88, "Si12–H159": 1.49}, "stiff_vibrations_per_cm": [1429, 1434, 2173, 3022, 3115, 3116], "bonded_neighbours_Å": {"Si11": "C160 1.88, Si23 2.36, Si27 2.36, Si12 2.41", "Si12": "H159 1.49, Si28 2.36, Si24 2.36, Si11 2.41", "H159": "Si12 1.49", "C160": "H162 1.09, H161 1.09, H163 1.09, Si11 1.88"}, "hirshfeld_charges_e": {"Si11": 0.13, "Si12": 0.07, "H159": -0.06, "C160": -0.2}, "gap_eV": {"r²SCAN+rVV10": 1.84, "HSE06-D3(BJ)": 2.29}, "dipole_e_Å": -0.96}, {"state": "the saddle", "is": "a saddle", "energy_eV": 2.84, "lengths_Å": {"C160–H159": 1.38, "Si11–C160": 2.1, "Si12–H159": 1.99}, "angles_deg": {"Si11–C160–H159": 55, "Si12–H159–C160": 165}, "imaginary_wavenumber_per_cm": 1202, "stiff_vibrations_per_cm": [1402, 1445, 1464, 2976, 3068, 3137], "bonded_neighbours_Å": {"Si11": "H159 1.72, C160 2.10, Si23 2.35, Si27 2.35, Si12 2.41", "Si12": "Si24 2.37, Si28 2.37, Si11 2.41", "H159": "C160 1.38, Si11 1.72", "C160": "H162 1.09, H161 1.09, H163 1.10, H159 1.38, Si11 2.10"}, "hirshfeld_charges_e": {"Si11": 0.12, "Si12": -0.06, "H159": 0.04, "C160": -0.14}, "gap_eV": {"r²SCAN+rVV10": 1.52, "HSE06-D3(BJ)": 1.89}, "dipole_e_Å": -0.86}, {"state": "the path's end", "is": "a minimum", "energy_eV": 1.95, "lengths_Å": {"C160–H159": 1.09, "Si11–C160": 3.38, "Si12–H159": 3.48}, "stiff_vibrations_per_cm": [1308, 1323, 1531, 1536, 2992, 3091, 3142, 3155], "bonded_neighbours_Å": {"Si11": "Si12 2.31, Si23 2.33, Si27 2.33", "Si12": "Si11 2.31, Si24 2.39, Si28 2.39", "H159": "C160 1.09", "C160": "H162 1.09, H161 1.09, H159 1.09, H163 1.10"}, "hirshfeld_charges_e": {"Si11": 0.13, "Si12": -0.05, "H159": 0.03, "C160": -0.17}, "gap_eV": {"r²SCAN+rVV10": 1.23, "HSE06-D3(BJ)": 1.63}, "dipole_e_Å": -1.03}, {"state": "the surface after the step", "is": "a minimum", "bonded_neighbours_Å": {"Si11": "Si12 2.30, Si27 2.38, Si23 2.38", "Si12": "Si11 2.30, Si24 2.33, Si28 2.33"}, "hirshfeld_charges_e": {"Si11": -0.05, "Si12": 0.11}, "gap_eV": {"r²SCAN+rVV10": 1.16, "HSE06-D3(BJ)": 1.55}, "band_edges_from_the_vacuum_eV": {"r²SCAN+rVV10": {"highest_filled": -6.06, "lowest_empty": -4.9}, "HSE06-D3(BJ)": {"highest_filled": -6.3, "lowest_empty": -4.75}}, "dipole_e_Å": -1.1}, {"state": "the leaving gas", "is": "a molecule of CH₄", "lengths_Å": {"C160–H159": 1.09}, "bonded_neighbours_Å": {"H159": "C160 1.09", "C160": "H159 1.09, H162 1.09, H161 1.09, H163 1.09"}, "hirshfeld_charges_e": {"H159": 0.04, "C160": -0.16}, "homo_lumo_gap_eV": {"r²SCAN+rVV10": 9.67, "HSE06-D3(BJ)": 10.15}}]}, "structures": {"about": "Positions in Å of the reacting groups and the atoms that hold them, with the vacuum along +z. The slab is periodic in its plane, so two bonded atoms may be printed a cell apart. The minima and saddles are r²SCAN+rVV10's.", "the path's start": "Si11 8.39 7.69 15.05; Si12 10.80 7.69 15.00; Si23 7.79 5.79 13.77; Si24 11.42 5.78 13.76; Si27 7.79 9.58 13.77; Si28 11.42 9.59 13.76; H159 11.37 7.69 16.38; C160 7.72 7.68 16.81; H161 8.07 6.80 17.34; H162 8.06 8.57 17.34; H163 6.63 7.68 16.81", "the saddle": "Si11 8.57 7.69 14.79; Si12 10.95 7.69 15.18; Si23 7.79 5.74 13.74; Si24 11.42 5.82 13.79; Si27 7.79 9.64 13.74; Si28 11.42 9.55 13.79; H159 9.34 7.68 16.34; C160 8.05 7.69 16.83; H161 8.23 6.78 17.42; H162 8.21 8.60 17.40; H163 6.99 7.67 16.54", "the path's end": "Si11 8.78 7.69 14.56; Si12 10.99 7.69 15.24; Si23 7.79 5.73 13.76; Si24 11.42 5.83 13.80; Si27 7.79 9.64 13.76; Si28 11.42 9.54 13.80; H159 8.48 7.67 17.65; C160 7.39 7.67 17.64; H161 7.02 6.79 18.16; H162 7.02 8.58 18.12; H163 7.01 7.64 16.62"}, "run_times": ["relaxations with the learned potential PET-MAD and D3(BJ) (163 atoms): 35 s on 8 vCPUs (AMD EPYC).", "search for the step's paths with the learned potential PET-MAD and D3(BJ) (163 atoms): 3,575 s on 16 vCPUs (AMD EPYC).", "single points of a molecule or a capped cluster in HSE06-D3(BJ), ωB97M-V, r²SCAN+rVV10, in a triple-zeta basis, in PySCF, 3 runs (26 atoms): 164 to 220 s each on 16 vCPUs (AMD EPYC).", "CCSD(T) of a molecule or a capped cluster in a triple-zeta basis, with MP2 in a quadruple-zeta one, in PySCF, 4 runs (21 to 26 atoms): 506 to 1,796 s each on 16 vCPUs (AMD EPYC).", "single points of a molecule or a capped cluster in HSE06-D3(BJ), ωB97M-V, r²SCAN+rVV10, in a triple-zeta basis, in PySCF, 2 runs (5 to 21 atoms): 14 to 251 s each on 8 vCPUs (AMD EPYC).", "CCSD(T) of a molecule or a capped cluster in a triple-zeta basis, with MP2 in a quadruple-zeta one, in PySCF (5 atoms): 10 s on 8 vCPUs (AMD EPYC)."]}